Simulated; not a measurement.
{"formula": "Li7AuN2", "space_group": "Cmmm", "property": "effective masses", "method": {"name": "r²SCAN without spin–orbit coupling or phonons, as the bare bands' conductivity masses, averaged over each edge's carriers at 300 K", "program": "The DFT code and BoltzTraP2 26.3.1", "known_error": "In our tests against HSE06 with spin–orbit coupling, r²SCAN's mean masses were 8% off for the electrons of 12 semiconductors and 13% off for the holes of nine, which were mostly too light."}, "notes": ["A carrier's mass is the harmonic mean over directions.", "The distance to the next band is the least at one k-point, among the states within 0.1 eV of the edge.", "Spin–orbit coupling on its heavy atoms can change the masses markedly.", "Coordinates of k are in the reciprocal axes of the conventional cell.", "The remaining notes are on the crystal's structure and ground state.", "The ground state's two gaps alone don't show whether spin–orbit coupling has inverted the bands."], "caution": "Some of these results are doubtful; see the notes after them.", "structure": {"cell": {"a": 6.382, "b": 10.412, "c": 3.836}, "sites": [["Li", "2a", 0, 0, 0], ["Li", "4j", 0, 0.1914, 0.5], ["Li", "8p", 0.1908, 0.3449, 0], ["Au", "2c", 0.5, 0, 0.5], ["N", "4i", 0, 0.188, 0]], "relaxed_in": "r²SCAN", "starting_structure": "a calculated one from the Alexandria database"}, "values": {"electron_mass_mₑ": 0.14, "electron_masses_by_direction_mₑ": {"along c": 0.054, "along b": 0.35, "along a": 3.4}, "electron_density_of_states_mass_mₑ": 0.33, "effective_density_of_conduction_states_at_300_K_per_cm3": 4.7e+18, "conduction_bottom_at": "zone-boundary point k = (0, 0, 0.5)", "distance_to_the_next_conduction_band_eV": 1.89, "hole_mass_mₑ": 0.33, "hole_masses_by_direction_mₑ": {"along c": 0.16, "along a": 0.68, "along b": 0.84}, "hole_density_of_states_mass_mₑ": 0.45, "effective_density_of_valence_states_at_300_K_per_cm3": 7.6e+18, "valence_top_at": "zone-boundary point k = (0, 0, 0.5)", "distance_to_the_next_valence_band_eV": 0.13}, "ground_state": {"method": "r²SCAN", "program": "dft", "energy_above_hull_meV_per_atom": 15, "magnetic_order": "none"}, "notes_on_the_results": {"notes": ["Spin–orbit coupling may invert these bands, which would make these masses false.", "The remaining notes are on the crystal's structure and ground state.", "In r²SCAN, a gap as narrow as this crystal's is often half the real one, or less."]}, "run_times": {"this_property": ["r²SCAN single point with band energies, 2 runs (10 atoms, 168 k-points): 13 s (bands at 81 k-points) and 13 s (bands at 138 k-points) on 4 vCPUs (Intel Xeon).", "r²SCAN single point with band energies, 4 runs (10 atoms, 168 k-points): from 9 s (bands at 259 k-points) to 15 s (bands at 282 k-points) on 16 vCPUs (Intel Xeon), summing to 47 s.", "BoltzTraP2, band interpolation and Boltzmann transport (10 atoms, 5 bands, 724 irreducible k-points): 52 s on 4 vCPUs (AMD EPYC).", "Together these used 18 vCPU-minutes."]}}